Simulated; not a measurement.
{"material": "amorphous SiO₂/largely crystalline HfO₂ with an oxide layer of 75% Sr and 25% Li", "family": "dipole layers between amorphous silica and largely crystalline hafnia", "design": {"dopant": "Sr", "codopant": "Li", "share": 25}, "added_cations_1e14_per_cm2": {"Li": 1.81, "Sr": 5.44}, "method": "Learned potentials made this structure. NEP89 quenched the two films, and PET-MAD relaxed them, and then, with every mass set to 25 u, melted the middle of the stack at 5000 K, held it at 3200 K for 4.5 ps, cooled it to 1400 K in 9 ps and then to 100 K, and relaxed it. r²SCAN at 500 eV (PAW, Γ point, dipole correction) then relaxed it for up to 12 steps, towards 0.12 eV/Å. Atoms tagged 0 stayed where the potentials put them, and those tagged 2 moved as one body. The undoped stacks' and crystalline oxides' values were calculated beforehand in the DFT code, with the same PAW files. A threshold shift is the vacuum step of a blank, which is the same stack with a layer of HfO₂, less this stack's.", "check_against_measurements": "This method missed its check: for six elements, differences between mean shifts were 0.32 V off, where 0.25 was allowed and predicting no change gives 0.44. That supports a large change's direction, and not its size. The other quantities are unchecked. No measured shift was compared for Li. Measured with Sr alone, in other stacks: the most negative of five caps of unknown dose (Kirsch et al., Applied Physics Letters, 2008), whose shifts were 0.25 to 0.6 V in size (Sivasubramani et al., VLSI Symposium 2007).", "limits": "There is no silicon channel, gate metal or fixed charge, and the layer was put at the interface by hand. The potentials have no explicit long-range electrostatics. PET-MAD's energies favour large dipoles more than r²SCAN's do, so it probably exaggerates differences between layers. The slab's free faces can set its gap. The melt's height is fixed by an assumed volume for each oxide, which the added thickness mostly repeats.", "note": "This is one small glass. Its step scatters from glass to glass by 0.6 to 1.2 V, depending on the layer, so only the mean of many is a prediction. A state's shares are as the DFT code divides it among the atoms, and another division would give other shares.", "zero_of_the_shifts": "The blank only adds HfO₂ to HfO₂, which should shift nothing, yet its vacuum step lies 0.26 ± 0.05 V from that of the stack with no layer, for an unknown cause. So the zero of these shifts is unsure by about that much, and those from the blank were mostly more negative than the measured ones.", "threshold_shift_of_all_cells_V": {"mean": -1.219, "standard_error": 0.075, "cells": 128, "mean_from_the_stack_with_no_layer": -0.954}, "r2SCAN": {"vacuum_step_hafnia_less_silica_eV": 0.009, "slab_gap_eV": 3.541, "highest_filled_state_shares": {"O": 0.94, "Si": 0.0, "Hf": 0.04, "Li": 0.0, "Sr": 0.02}, "lowest_empty_state_shares": {"O": 0.6, "Si": 0.35, "Hf": 0.0, "Li": 0.01, "Sr": 0.04}, "threshold_shift_V": -1.8, "largest_force_left_eV_per_angstrom": 0.61, "dopants": {"Li": {"effective_coordination_number": 2.79, "oxygen_bond_angstrom": 1.936, "share_of_its_oxygens_on_Si": 0.33, "share_of_its_oxygens_on_Hf": 0.67}, "Sr": {"effective_coordination_number": 4.88, "oxygen_bond_angstrom": 2.527, "share_of_its_oxygens_on_Si": 0.48, "share_of_its_oxygens_on_Hf": 0.52}}, "Si_O_Si_bridges": 42, "oxygens_on_one_Si": 11, "O_O_bonds": 0}, "structure_from_the_learned_potentials": {"cell_angstrom": [10.5, 10.5, 29.0], "elements": "O O Si O Si O Si O O O O Si O Si O O Si O O O O O O Si O O O O Si O O O Si Si Si O O Si O O Si O Si O O Si Si O O Si O Si Si O Si Si O O O O O O O O O O O Si O O Si Si Hf O O Hf O Hf Hf O O O O O O Hf O Hf O O O O O Hf Hf O Hf Hf O O Hf Hf O O Hf Hf Hf O O Hf O Hf O O O O O O Hf Hf O O O Hf O Hf O O O O O O O O O O O O Hf O O O Hf Hf Li O Sr Sr O Sr O Sr Sr Sr O Li O O O", "tags": "111000110001001010101111110011110111101001001100010100001011100110110101222222112212222211212222122111211211212111222212121211211121111121121121111111111111111", "positions_angstrom": [[7.35, 3.921, 10.677], [2.433, 5.737, 10.061], [1.595, 8.021, 11.359], [10.055, 2.446, 9.123], [4.059, 4.326, 6.173], [10.076, 6.903, 7.965], [4.821, 7.556, 11.63], [7.122, 10.126, 11.543], [9.13, 8.247, 6.086], [6.52, 6.773, 7.928], [8.006, 0.011, 6.018], [3.733, 1.668, 12.295], [5.602, 4.932, 6.107], [1.937, 6.441, 5.865], [1.019, 7.844, 9.876], [5.473, 0.71, 6.756], [8.799, 4.271, 11.561], [7.048, 4.171, 8.16], [8.801, 5.873, 11.866], [9.766, 10.467, 7.871], [9.124, 0.216, 10.292], [8.148, 8.167, 9.846], [3.562, 1.144, 10.74], [3.589, 2.017, 9.413], [4.99, 4.982, 9.738], [9.307, 6.976, 14.242], [3.003, 5.303, 5.327], [2.064, 6.485, 7.491], [8.428, 9.358, 10.925], [8.6, 3.324, 12.829], [1.226, 9.534, 11.828], [5.595, 7.853, 10.166], [3.913, 1.186, 6.6], [9.601, 7.061, 12.697], [6.186, 3.881, 9.514], [5.117, 0.961, 12.764], [3.816, 3.225, 12.593], [9.46, 9.825, 6.381], [10.345, 4.075, 10.925], [7.665, 1.368, 8.213], [1.809, 9.397, 6.123], [0.769, 7.001, 12.378], [6.841, 5.403, 7.105], [6.835, 9.361, 8.132], [9.173, 8.548, 12.1], [0.687, 2.884, 10.214], [6.793, 7.977, 8.987], [0.389, 10.054, 5.597], [3.007, 0.001, 5.89], [3.178, 2.251, 16.498], [3.948, 2.685, 5.881], [3.436, 4.961, 9.214], [1.074, 7.456, 8.326], [0.328, 6.162, 5.56], [9.141, 1.09, 8.887], [9.542, 6.713, 6.438], [3.031, 1.223, 17.883], [3.537, 4.511, 7.654], [5.14, 2.588, 9.325], [6.89, 10.42, 14.138], [2.315, 3.16, 9.619], [3.166, 1.264, 8.045], [1.465, 8.93, 7.686], [0.919, 1.638, 11.172], [3.185, 7.844, 11.558], [2.218, 7.992, 5.361], [10.32, 0.745, 13.393], [6.086, 10.144, 12.789], [8.254, 5.712, 6.325], [2.494, 0.886, 13.042], [6.946, 0.243, 7.262], [1.008, 0.537, 12.369], [9.866, 8.813, 23.235], [2.862, 2.316, 21.667], [8.111, 4.72, 23.662], [8.115, 0.906, 22.147], [9.86, 2.318, 21.664], [4.613, 0.906, 22.15], [4.613, 5.262, 17.229], [8.1, 1.103, 20.066], [2.863, 7.564, 21.65], [1.114, 9.958, 23.667], [9.916, 0.672, 18.211], [8.117, 9.962, 23.668], [9.864, 5.036, 21.848], [6.365, 8.815, 23.239], [6.363, 10.291, 21.858], [1.116, 6.152, 22.13], [10.14, 6.219, 17.69], [8.198, 3.518, 19.333], [4.611, 9.961, 23.673], [3.094, 3.649, 17.361], [9.869, 7.564, 21.648], [2.865, 3.569, 23.248], [6.364, 3.572, 23.243], [8.112, 2.276, 23.619], [2.928, 2.647, 19.618], [9.862, 3.57, 23.246], [9.866, 10.29, 21.852], [6.074, 6.779, 17.532], [4.721, 10.41, 18.382], [6.504, 1.045, 15.829], [4.615, 2.274, 23.624], [4.523, 3.739, 19.861], [6.462, 7.349, 19.429], [1.114, 0.905, 22.146], [9.944, 2.474, 19.347], [1.207, 3.647, 19.347], [1.114, 7.516, 23.606], [9.891, 7.139, 19.468], [1.114, 4.714, 23.664], [1.117, 4.803, 17.387], [10.144, 3.341, 17.425], [8.569, 8.419, 18.62], [6.364, 5.037, 21.842], [8.117, 7.522, 23.601], [6.359, 2.317, 21.663], [2.866, 5.034, 21.85], [2.706, 7.371, 19.486], [8.115, 6.155, 22.128], [2.794, 6.206, 17.835], [4.616, 4.718, 23.664], [0.816, 8.592, 19.261], [2.864, 8.813, 23.238], [5.222, 8.784, 12.707], [8.037, 10.34, 18.504], [1.11, 2.271, 23.62], [4.614, 6.667, 19.929], [1.141, 6.218, 20.062], [6.402, 1.247, 18.007], [6.366, 7.567, 21.649], [4.587, 1.947, 15.769], [1.25, 1.137, 19.986], [6.212, 9.298, 19.129], [7.555, 2.627, 15.459], [8.074, 6.276, 19.999], [4.618, 7.521, 23.601], [3.194, 9.211, 18.811], [6.307, 2.772, 19.491], [2.864, 10.289, 21.854], [5.977, 3.957, 17.817], [4.614, 1.173, 20.005], [4.614, 6.153, 22.129], [1.3, 10.262, 18.322], [8.614, 1.366, 12.82], [1.217, 9.55, 16.514], [8.109, 4.63, 17.138], [2.778, 5.331, 13.513], [4.979, 9.892, 16.469], [9.666, 8.421, 16.026], [1.176, 4.754, 15.472], [10.236, 2.654, 15.014], [2.986, 10.098, 15.055], [6.028, 4.157, 13.541], [7.804, 10.081, 16.539], [6.197, 8.478, 16.462], [4.64, 5.212, 15.324], [1.946, 1.838, 15.614], [5.034, 6.17, 12.377]]}, "structure_after_r2SCAN": {"cell_angstrom": [10.5, 10.5, 29.0], "elements": "O O Si O Si O Si O O O O Si O Si O O Si O O O O O O Si O O O O Si O O O Si Si Si O O Si O O Si O Si O O Si Si O O Si O Si Si O Si Si O O O O O O O O O O O Si O O Si Si Hf O O Hf O Hf Hf O O O O O O Hf O Hf O O O O O Hf Hf O Hf Hf O O Hf Hf O O Hf Hf Hf O O Hf O Hf O O O O O O Hf Hf O O O Hf O Hf O O O O O O O O O O O O Hf O O O Hf Hf Li O Sr Sr O Sr O Sr Sr Sr O Li O O O", "tags": "111000110001001010101111110011110111101001001100010100001011100110110101222222112212222211212222122111211211212111222212121211211121111121121121111111111111111", "positions_angstrom": [[7.393, 3.99, 10.638], [2.511, 5.589, 10.256], [1.703, 8.052, 11.312], [10.055, 2.446, 9.123], [4.059, 4.326, 6.173], [10.076, 6.903, 7.965], [4.905, 7.585, 11.652], [7.091, 10.0, 11.255], [9.13, 8.247, 6.086], [6.52, 6.773, 7.928], [8.006, 0.011, 6.018], [3.866, 1.493, 12.235], [5.602, 4.932, 6.107], [1.937, 6.441, 5.865], [1.129, 7.703, 9.868], [5.473, 0.71, 6.756], [8.827, 4.319, 11.559], [7.048, 4.171, 8.16], [8.927, 5.918, 11.825], [9.766, 10.467, 7.871], [9.208, 0.196, 10.258], [8.222, 8.12, 9.743], [3.701, 0.982, 10.672], [3.679, 1.945, 9.416], [4.984, 4.914, 9.739], [9.57, 6.96, 14.232], [3.003, 5.303, 5.327], [2.064, 6.485, 7.491], [8.507, 9.32, 10.825], [8.497, 3.446, 12.827], [1.245, 9.561, 11.551], [5.637, 7.831, 10.176], [3.913, 1.186, 6.6], [9.716, 7.098, 12.674], [6.212, 3.866, 9.508], [5.252, 0.824, 12.754], [3.903, 3.075, 12.371], [9.46, 9.825, 6.381], [10.393, 4.03, 10.971], [7.665, 1.368, 8.213], [1.809, 9.397, 6.123], [0.892, 7.063, 12.357], [6.841, 5.403, 7.105], [6.835, 9.361, 8.132], [9.243, 8.542, 12.029], [0.712, 2.86, 10.203], [6.793, 7.977, 8.987], [0.389, 10.054, 5.597], [3.007, 0.001, 5.89], [4.474, 2.094, 16.378], [3.948, 2.685, 5.881], [3.406, 4.784, 9.28], [1.074, 7.456, 8.326], [0.328, 6.162, 5.56], [9.141, 1.09, 8.887], [9.542, 6.713, 6.438], [4.202, 1.073, 17.736], [3.537, 4.511, 7.654], [5.211, 2.537, 9.306], [7.359, 10.474, 13.86], [2.434, 3.148, 9.606], [3.166, 1.264, 8.045], [1.465, 8.93, 7.686], [1.101, 1.64, 11.113], [3.292, 7.97, 11.568], [2.218, 7.992, 5.361], [10.541, 0.715, 13.347], [6.352, 10.118, 12.677], [8.254, 5.712, 6.325], [2.642, 0.685, 12.962], [6.946, 0.243, 7.262], [1.15, 0.486, 12.269], [10.995, 8.591, 23.086], [3.992, 2.094, 21.518], [9.24, 4.498, 23.513], [9.244, 0.683, 21.998], [10.99, 2.096, 21.515], [5.742, 0.683, 22.001], [5.738, 5.123, 17.253], [9.263, 0.856, 19.915], [3.992, 7.341, 21.501], [2.243, 9.735, 23.518], [11.014, 0.514, 17.965], [9.246, 9.74, 23.519], [10.994, 4.814, 21.699], [7.494, 8.592, 23.09], [7.492, 10.068, 21.709], [2.245, 5.929, 21.981], [11.221, 6.006, 17.521], [9.329, 3.292, 19.187], [5.74, 9.739, 23.524], [4.176, 3.485, 17.202], [10.998, 7.342, 21.499], [3.994, 3.347, 23.099], [7.493, 3.35, 23.094], [9.241, 2.054, 23.47], [4.043, 2.46, 19.476], [10.992, 3.348, 23.097], [10.995, 10.068, 21.703], [7.228, 6.63, 17.432], [5.831, 10.204, 18.264], [7.592, 0.795, 15.712], [5.745, 2.052, 23.475], [5.623, 3.56, 19.676], [7.611, 7.175, 19.29], [2.244, 0.682, 21.997], [11.054, 2.262, 19.243], [2.328, 3.438, 19.248], [2.243, 7.293, 23.457], [10.995, 6.883, 19.335], [2.244, 4.492, 23.515], [2.21, 4.589, 17.194], [11.28, 3.138, 17.378], [9.689, 8.233, 18.533], [7.493, 4.815, 21.693], [9.246, 7.299, 23.452], [7.489, 2.094, 21.514], [3.995, 4.812, 21.701], [3.813, 7.173, 19.342], [9.244, 5.932, 21.979], [3.831, 6.039, 17.695], [5.745, 4.496, 23.515], [1.897, 8.36, 19.028], [3.993, 8.59, 23.089], [5.46, 8.726, 12.762], [9.14, 10.14, 18.329], [2.239, 2.049, 23.472], [5.733, 6.468, 19.751], [2.255, 6.021, 19.919], [7.524, 1.028, 17.873], [7.495, 7.345, 21.5], [5.935, 2.009, 15.727], [2.352, 0.884, 19.81], [7.33, 9.12, 19.009], [8.943, 2.122, 15.46], [9.196, 6.06, 19.867], [5.747, 7.298, 23.452], [4.268, 9.017, 18.622], [7.433, 2.582, 19.331], [3.993, 10.066, 21.705], [7.151, 3.778, 17.713], [5.729, 0.973, 19.869], [5.744, 5.931, 21.98], [2.41, 10.046, 18.193], [9.106, 1.831, 13.411], [2.145, 9.532, 16.292], [9.229, 4.315, 16.775], [2.648, 5.13, 12.855], [6.007, 9.751, 16.332], [10.65, 8.075, 16.042], [2.031, 4.429, 15.282], [11.484, 1.659, 15.467], [4.026, 9.788, 14.85], [6.097, 4.162, 13.35], [8.814, 9.733, 16.368], [7.308, 8.285, 16.29], [5.764, 5.171, 15.405], [3.417, 1.585, 15.329], [4.976, 6.153, 12.345]]}, "run_times": ["melt and quench of 2 cells with the learned potential PET-MAD, 64 runs (159 atoms): 2,457 to 6,247 s each on 4 vCPUs (AMD EPYC, Intel Xeon).", "r²SCAN relaxation, 128 runs (159 atoms): 148 to 805 s each on 16 vCPUs (AMD EPYC, Intel Xeon).", "HSE06 single point, 4 runs (159 atoms): 485 to 818 s each on 16 vCPUs (AMD EPYC, Intel Xeon)."]}